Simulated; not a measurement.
{"formula": "Ag6SbF12", "space_group": "R-3", "property": "Mössbauer parameters", "of": {"nucleus": "121Sb"}, "method": {"name": "r²SCAN", "program": "dft", "known_error": "In our tests its isomer shifts missed 16 measured ones by 0.5 mm/s on average, and its quadrupole couplings missed 83 measured ones of various elements, three of them Sb's, by 10% in the median."}, "notes": ["The parameters are for atoms at rest. Velocities are for the γ ray of 37.13 keV. The coupling is eQVzz, for the ground level's tabulated quadrupole moment Q of −543 mb (Stone, IAEA, INDC(NDS)-0833, 2021).", "The hyperfine field rests on the calculated magnetic order, leaves out its orbital and dipolar parts, and isn't given as a value. At Sb in Pd₂MnSb it was 15% too large (Phys. Rev. C 13, OSTI 7362589).", "The isomer shift is against InSb, from the density at the nucleus by a straight line that is fitted to the measured shifts of 16 sites. In our tests that line put InSb itself at +0.47 mm/s, and not at zero. How well it ranks similar crystals hasn't been tested.", "Spin–orbit coupling is left out, which can move the gradients at and beside Sb. In our tests it moved some heavy elements' by next to nothing, and Bi's in Bi₂Se₃ by over half.", "The gradients are those of the magnetic state, whose order, uneven filling of the orbitals or slight distortion can give a site a gradient or an asymmetry that the structure's symmetry forbids.", "The remaining notes are on the crystal's structure and ground state.", "Without a U, r²SCAN can turn an insulating oxide or halide with moments into a metal.", "r²SCAN can give a metal moments that are too large, or that the real one lacks, and can choose the wrong order."], "caution": "The crystal's structure or ground state is in some doubt; see the notes after the results.", "structure": {"cell": {"a": 10.209, "c": 9.985}, "sites": [["Ag", "18f", 0.0311, 0.2402, 0.6384], ["Sb", "3a", 0, 0, 0], ["F", "18f", 0.0158, 0.2316, 0.3947], ["F", "18f", 0.0622, 0.1738, 0.8905]], "relaxed_in": "r²SCAN", "starting_structure": "a calculated one from the Alexandria database"}, "values": {"sites": {"Sb": {"isomer_shift_mm_per_s": 9.42, "quadrupole_coupling_mm_per_s": -0.13, "Vzz_1e21_V_per_m2": 0.3, "asymmetry": 0, "Vzz_axis": "along c", "contact_hyperfine_field_T": null}}}, "ground_state": {"method": "r²SCAN", "program": "dft", "energy_above_hull_meV_per_atom": 34, "magnetic_order": "ferromagnetic", "kind_of_order_is_decided_in_this_method": false}, "notes_on_the_results": {"notes": ["At Sb the calculation gives a contact hyperfine field of −3.1 T, counted as positive along the crystal's net spin moment.", "By Löwdin's projections, Sb's valence shell holds 0.90 s and 1.48 p electrons, of which the p orbital along the axis of Vzz holds 0.49 electrons, and the two across it 0.50 each on average. These counts move charge from anions to cations, so they compare only between sites with like neighbours, and to about 0.03 electron. In our tests an imbalance of under 0.2 electron followed the gradient poorly. In a few test crystals an s electron was worth about −19 mm/s of shift, and a p electron +1.", "The remaining notes are on the crystal's structure and ground state.", "The magnetic order is undecided, since a rougher run with opposed spins, which are slight within the atomic spheres, ended near or below parallel spins and wasn't followed up.", "The ground state's Fermi level lies about 0.2 eV below a gap of about 0.9 eV, with 1 hole between them for every 19 atoms."]}, "run_times": {"this_property": ["r²SCAN single point with electric field gradients, 2 runs (19 atoms, spin-polarised): 57 s (320 k-points) and 94 s (686 k-points) on 16 vCPUs (AMD EPYC).", "r²SCAN single point (19 atoms, 320 k-points, spin-polarised): 58 s on 16 vCPUs (AMD EPYC).", "Together these used 56 vCPU-minutes."]}}